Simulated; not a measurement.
{"formula": "TbTaO4", "space_group": "P2/c", "property": "orbital make-up of the electronic states", "method": {"name": "r²SCAN, with Löwdin's projections of the states", "program": "our DFT code", "known_error": "In our tests on 61 crystals, our DFT code and VASP agreed within 0.05 eV on a centre and 1 point on a share nine times in ten, but another choice of orbitals often changes a share by 10 to 60% of itself, and typically moves a centre by 0.1 eV, or by 0.3 for an early metal's d and 0.7 for a metal's p."}, "notes": ["Our DFT code projects the states on free atoms' orbitals, made orthogonal by Löwdin's method, and our own script averages over energy, so counts and shares are approximate.", "A shell's centre is the mean energy of the middle 80% of its filled states, over all its element's atoms, and its marks are the means around their 10% and 90% points. Its count includes its share of the bonds, so a formally empty shell has one too.", "What a shell has below the lowest energy that is counted, as in the 2s bands of N, O and F, is left out, so its count can be short.", "Energies are from the valence-band top, and states are counted down to −12 eV. A shell may have gaps between its marks, so its centre is a mean and needn't be a level. Weight in a distant band can pull a mark far out, and the centre too.", "The shares of the highest filled and the lowest empty state are means over any states that are degenerate with them. Those within 0.3 eV can differ, since a flatter band nearby can outweigh that state.", "The rest of the states lies in shells that aren't named, such as most elements' outer s, or in no orbital, as between the atoms. Most metals' empty p shells aren't projected on, so their neighbours' counts and shares take in part of that weight.", "The d shell of Tb is wide enough to take in part of the neighbours' states, so its weight in the filled states can be too high.", "These states are calculated without spin–orbit coupling, which would split Ta 5d.", "The remaining notes are on the crystal's structure and ground state.", "Tb is calculated as trivalent, with its 4f electrons held in the core, so their moment and levels are left out. Its PAW file is pslibrary's, regenerated with an added f projector that was set by agreement with VASP.", "Tb's filled 4f level can really lie above the anions' bands, and narrow the gap greatly.", "The gap in r²SCAN is usually too narrow, unless a real 4f level lies inside it.", "The ground state's values with spin–orbit coupling are our DFT code's without it, plus the changes that VASP finds in r²SCAN, since our DFT code can't add it with our PAW files that hold 4f electrons in the core."], "values": {"filled_shells": {"Tb 5d": {"electrons_per_atom": 1.1, "centre_eV": -2.83, "lower_mark_eV": -4.4, "upper_mark_eV": -0.9}, "Ta 5d": {"electrons_per_atom": 2.3, "centre_eV": -3.48, "lower_mark_eV": -4.5, "upper_mark_eV": -1.6}, "O 2p": {"electrons_per_atom": 4.9, "centre_eV": -2.14, "lower_mark_eV": -4.2, "upper_mark_eV": -0.5}}, "shares_within_0.3_eV_of_the_valence_band_top_percent": {"O 2p": 96, "Tb 5d": 1, "Ta 5d": 1, "the rest": 2}, "shares_within_0.3_eV_of_the_conduction_band_bottom_percent": {"Ta 5d": 72, "O 2p": 12, "Tb 5d": 12, "the rest": 4}, "shares_of_the_highest_filled_state_percent": {"O 2p": 97, "Tb 5d": 1, "the rest": 2}, "shares_of_the_lowest_empty_state_percent": {"Ta 5d": 72, "Tb 5d": 16, "O 2p": 9, "the rest": 3}}, "structure": {"cell": {"a": 5.13, "b": 5.462, "c": 5.323, "beta": 96.57}, "sites": [["Tb", "2e", 0, 0.2352, 0.25], ["Ta", "2f", 0.5, 0.6945, 0.25], ["O", "4g", 0.252, 0.0838, 0.6008], ["O", "4g", 0.2684, 0.4381, 0.9902]], "relaxed_in": "r²SCAN", "starting_structure": "a calculated one from the Materials Project"}, "ground_state": {"method": "r²SCAN", "program": "our DFT code", "energy_above_hull_meV_per_atom": 0, "magnetic_order_without_4f_moments": "none"}, "run_times": {"this_property": ["Our DFT code, r²SCAN single point with density of states (12 atoms, 5×5×5 k-mesh, 1,210-point k-mesh for the density of states): 19 s on 16 vCPUs (AMD EPYC)."]}}